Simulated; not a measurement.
{"formula": "RbNbO3", "space_group": "P4mm", "property": "band gap under pressure", "method": {"name": "r²SCAN, from cells of slightly less and more volume with the shape and atoms relaxed, at 0 K", "program": "dft", "known_error": "In our tests of r²SCAN on nine mostly stiff crystals without moments, the gap's dE/d ln V was on average 1.0 eV from the measured one and its dE/dP 7 meV per GPa, though a soft crystal's error per GPa can be many times that."}, "notes": ["The remaining notes are on the crystal's structure and ground state.", "The measured crystal that matches it was made under high pressure, and may be only metastable at normal pressure.", "A real form can lie above another if it is made at high pressure or temperature. DFT can also misrank two forms, as r²SCAN puts rutile above anatase, and hcp Co above bcc.", "The gap in r²SCAN is typically 20 to 30% too narrow, by our tests."], "caution": "Some of these results are doubtful; see the notes after them.", "values": {"gap_slope_with_pressure_meV_per_GPa": 16.4, "gap_slope_with_log_volume_eV": -0.58, "least_direct_gap_slope_with_log_volume_eV": -0.01, "hydrostatic_bulk_modulus_GPa": 35.2}, "structure": {"cell": {"a": 3.837, "c": 5.506}, "sites": [["Rb", "1a", 0, 0, 0], ["Nb", "1b", 0.5, 0.5, 0.5083], ["O", "1b", 0.5, 0.5, 0.1854], ["O", "2c", 0.5, 0, 0.5974]], "relaxed_in": "r²SCAN", "starting_structure": "a measured one from the Crystallography Open Database"}, "ground_state": {"method": "r²SCAN", "program": "dft", "energy_above_hull_meV_per_atom": 19, "band_gap_eV": 2.1, "magnetic_order": "none"}, "notes_on_the_results": {"notes": ["With 2% less and more volume (steps of 0.02 in ln V), and the shape and atoms relaxed, the pressure changes by +0.64 and −0.77 GPa, which is a bulk modulus of 35.2 GPa. Each 1% of volume changes a by −0.08% and c by 1.17%.", "The r²SCAN gap changes by +11 meV when squeezed and by −12 meV when stretched, so dE/d ln V is −0.58 eV and dE/dP is 16.4 meV per GPa.", "The least direct gap changes by −1 meV when squeezed and by −1 meV when stretched, so its dE/d ln V is −0.01 eV and its dE/dP is 0.3 meV per GPa. The two sides differ, so that slope is rough.", "A slope of under 1 eV in the volume is within the method's error, so even its sign is unsure.", "The remaining notes are on the crystal's structure and ground state.", "The crystal's relaxation moved far from the starting structure.", "Its volume ends 17% larger and its cell's c ends 28% longer than in the measured structure from which it began, which is beyond the usual error.", "The crystal lies 19 meV per atom above another structure of this formula, a measured one (COD 1530739) in space group P-1."]}, "run_times": {"this_property": ["r²SCAN relaxation in a fixed cell, 7 runs (5 atoms, 490 k-points): from 4 s (1 step) to 24 s (4 steps) on 4 vCPUs, summing to 1.8 min.", "r²SCAN single point with band energies, 3 runs (5 atoms, bands at 45 k-points): from 4 s (108 k-points) to 4 s (100 k-points) on 4 vCPUs (AMD EPYC), summing to 12 s.", "Together these used 7.9 vCPU-minutes."]}}